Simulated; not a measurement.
{"formula": "Pd5Zn6", "space_group": "Immm", "property": "orbital make-up of the electronic states", "method": {"name": "r²SCAN, with Löwdin's projections of the states", "program": "our DFT code", "known_error": "In our tests on 61 crystals, our DFT code and VASP agreed within 0.05 eV on a centre and 1 point on a share nine times in ten, but another choice of orbitals often changes a share by 10 to 60% of itself, and typically moves a centre by 0.1 eV, or by 0.3 for an early metal's d and 0.7 for a metal's p."}, "notes": ["Our DFT code projects the states on free atoms' orbitals, made orthogonal by Löwdin's method, and our own script averages over energy, so counts and shares are approximate.", "A shell's centre is the mean energy of the middle 80% of its filled states, over all its element's atoms, and its marks are the means around their 10% and 90% points. Its count includes its share of the bonds, so a formally empty shell has one too.", "In our tests against measurement (in arXiv:1505.05245 and arXiv:2007.11150), r²SCAN put the d states of Zn and Cd 1.6 to 3.2 eV too high.", "Energies are from the Fermi level, and states are counted down to −12 eV, or −17 for Zn 3d. A shell may have gaps between its marks, so its centre is a mean and needn't be a level. Weight in a distant band can pull a mark far out, and the centre too.", "Densities of states are of both spins, and are converged to about 5%, except beside narrow peaks and in dips. Those at the Fermi level are averaged over about 0.1 eV, so beside a steep edge they take in its tail."], "caution": "Some of these results are doubtful; see the notes after them.", "values": {"filled_shells": {"Pd 4d": {"electrons_per_atom": 9.6, "centre_eV": -3.4, "lower_mark_eV": -5.6, "upper_mark_eV": -2.1}, "Zn 3d": {"electrons_per_atom": 10.0, "centre_eV": -7.46, "lower_mark_eV": -7.8, "upper_mark_eV": -6.7}}, "states_at_the_fermi_level_per_eV_per_atom": 0.31, "mean_states_per_eV_per_atom_in_ranges_from_the_fermi_level": {"−1.5 to 0 eV": 0.25, "−0.3 to 0 eV": 0.27, "0 to 0.3 eV": 0.34, "0 to 1.5 eV": 0.3}, "shares_at_the_fermi_level_percent": {"Pd 4d": 27, "Zn 3d": 1, "the rest": 72}, "states_at_the_fermi_level_per_eV_per_atom_of_its_element": {"Pd 4d": 0.19, "Zn 3d": 0.006}}, "structure": {"cell": {"a": 4.295, "b": 5.849, "c": 12.851}, "sites": [["Pd", "2a", 0, 0, 0], ["Pd", "4i", 0, 0, 0.3272], ["Pd", "4j", 0.5, 0, 0.1612], ["Zn", "4h", 0, 0.229, 0.5], ["Zn", "8l", 0, 0.2614, 0.1608]], "relaxed_in": "r²SCAN", "starting_structure": "a calculated one from the Alexandria database"}, "ground_state": {"method": "r²SCAN", "program": "our DFT code", "energy_above_hull_meV_per_atom": 37, "magnetic_order": "none"}, "notes_on_the_results": {"notes": ["Within 1.5 eV of the Fermi level the density of states, per eV and atom and averaged over about 0.1 eV, is highest (0.34) at +0.15 eV. Within 1.5 eV of the Fermi level it is lowest (0.19) at −1.05 eV.", "The rest of the states lies in shells that aren't named, such as most elements' outer s, or in no orbital, as between the atoms. At the Fermi level it is so large that the named shells are a poor description. Most metals' empty p shells aren't projected on, so their neighbours' counts and shares take in part of that weight."]}, "run_times": {"this_property": ["Our DFT code, r²SCAN single point with density of states (11 atoms, 9×9×9 k-mesh, 16×16×16 k-mesh for the density of states): 35 s on 16 vCPUs (AMD EPYC)."]}}